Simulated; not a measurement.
{"material": "amorphous SiO₂/largely crystalline HfO₂ with an oxide layer of 75% Sc and 25% Ag", "family": "dipole layers between amorphous silica and largely crystalline hafnia", "design": {"dopant": "Sc", "codopant": "Ag", "share": 25}, "added_cations_1e14_per_cm2": {"Ag": 1.81, "Sc": 5.44}, "method": "Learned potentials made this structure. NEP89 quenched the two films, and PET-MAD relaxed them, and then, with every mass set to 25 u, melted the middle of the stack at 5000 K, held it at 3200 K for 4.5 ps, cooled it to 1400 K in 9 ps and then to 100 K, and relaxed it. r²SCAN at 500 eV (PAW, Γ point, dipole correction) then relaxed it for up to 12 steps, towards 0.12 eV/Å. Atoms tagged 0 stayed where the potentials put them, and those tagged 2 moved as one body. The undoped stacks' and crystalline oxides' values were calculated beforehand in the DFT code, with the same PAW files. A threshold shift is the vacuum step of a blank, which is the same stack with a layer of HfO₂, less this stack's.", "check_against_measurements": "This method missed its check: for six elements, differences between mean shifts were 0.32 V off, where 0.25 was allowed and predicting no change gives 0.44. That supports a large change's direction, and not its size. The other quantities are unchecked. No measured shift was compared for Ag. Measured with Sc alone, in other stacks: −0.05 V for a whole film of its oxide, with fixed charge taken out (Adachi et al., ECS Transactions 11(4), 157, 2007).", "limits": "There is no silicon channel, gate metal or fixed charge, and the layer was put at the interface by hand. The potentials have no explicit long-range electrostatics. PET-MAD's energies favour large dipoles more than r²SCAN's do, so it probably exaggerates differences between layers. The slab's free faces can set its gap. The melt's height is fixed by an assumed volume for each oxide, which the added thickness mostly repeats.", "note": "This is one small glass. Its step scatters from glass to glass by 0.6 to 1.2 V, depending on the layer, so only the mean of many is a prediction. A state's shares are as the DFT code divides it among the atoms, and another division would give other shares.", "zero_of_the_shifts": "The blank only adds HfO₂ to HfO₂, which should shift nothing, yet its vacuum step lies 0.26 ± 0.05 V from that of the stack with no layer, for an unknown cause. So the zero of these shifts is unsure by about that much, and those from the blank were mostly more negative than the measured ones.", "threshold_shift_of_all_cells_V": {"mean": -0.388, "standard_error": 0.074, "cells": 125, "mean_from_the_stack_with_no_layer": -0.122}, "r2SCAN": {"vacuum_step_hafnia_less_silica_eV": -0.412, "slab_gap_eV": 3.652, "highest_filled_state_shares": {"O": 0.35, "Si": 0.01, "Hf": 0.02, "Sc": 0.02, "Ag": 0.6}, "lowest_empty_state_shares": {"O": 0.51, "Si": 0.06, "Hf": 0.1, "Sc": 0.14, "Ag": 0.19}, "threshold_shift_V": -0.854, "largest_force_left_eV_per_angstrom": 0.065, "dopants": {"Ag": {"effective_coordination_number": 3.83, "oxygen_bond_angstrom": 2.323, "share_of_its_oxygens_on_Si": 0.62, "share_of_its_oxygens_on_Hf": 0.62}, "Sc": {"effective_coordination_number": 4.47, "oxygen_bond_angstrom": 2.034, "share_of_its_oxygens_on_Si": 0.36, "share_of_its_oxygens_on_Hf": 0.68}}, "Si_O_Si_bridges": 41, "oxygens_on_one_Si": 14, "O_O_bonds": 0}, "structure_from_the_learned_potentials": {"cell_angstrom": [10.5, 10.5, 29.0], "elements": "O O Si O O O O O O Si Si O Si Si Si O O O Si O O O Si O O O Si Si O O Si O O O Si O Si O O Si O O O O O Si O Si O Si Si O O Si Si Si O O O O O Si O O O O Si Si O O O O Hf O O Hf Hf O O Hf O O O Hf O O O O O O O O O Hf O O O Hf Hf O O Hf O Hf O O Hf O Hf O Hf O O O Hf O Hf Hf O O O O O Hf Hf O Hf Hf Hf Hf O O O O O O Hf O O O O Hf O O O O O Sc Sc O O O Sc Ag Sc O O O O Sc Ag Sc", "tags": "011110111000001011111011111000010110111000100010011000110110111011010101211221211111222112112222112221111222212121111222221121121111112211222222111111111111111111", "positions_angstrom": [[4.499, 5.243, 8.229], [1.55, 2.432, 10.13], [5.314, 6.028, 14.439], [6.141, 6.399, 13.092], [2.857, 9.515, 12.663], [5.368, 9.921, 8.059], [7.588, 4.63, 11.911], [9.747, 0.511, 10.397], [9.743, 5.746, 11.071], [0.792, 3.009, 8.879], [7.914, 2.068, 6.605], [8.447, 5.785, 8.738], [2.76, 0.124, 5.865], [0.438, 2.083, 6.094], [8.819, 6.691, 10.065], [2.792, 8.955, 5.451], [10.015, 2.75, 15.342], [9.44, 8.215, 9.923], [9.218, 4.61, 12.132], [7.441, 7.007, 10.863], [0.665, 9.279, 11.578], [0.823, 3.657, 5.71], [3.732, 10.137, 11.405], [5.829, 1.094, 10.039], [9.508, 4.874, 13.699], [7.813, 1.918, 11.109], [2.787, 2.685, 11.151], [3.788, 9.513, 8.252], [1.086, 4.467, 8.161], [6.609, 2.054, 5.6], [2.963, 7.455, 6.282], [5.222, 5.681, 10.78], [4.731, 3.863, 5.975], [5.598, 2.728, 12.175], [4.868, 4.571, 9.658], [4.02, 1.155, 5.446], [5.708, 8.631, 15.284], [0.636, 8.37, 14.009], [5.226, 9.81, 11.916], [8.201, 5.135, 7.281], [9.337, 1.757, 5.852], [6.716, 5.608, 6.712], [8.642, 9.458, 12.241], [8.079, 3.522, 7.309], [2.84, 0.066, 7.484], [6.01, 0.874, 8.474], [6.224, 3.638, 9.673], [5.057, 2.26, 6.132], [9.622, 5.495, 6.511], [9.352, 2.072, 10.632], [6.315, 2.464, 10.794], [3.342, 8.028, 7.759], [1.396, 0.926, 5.404], [5.08, 5.308, 6.7], [1.295, 9.509, 13.067], [6.561, 5.908, 11.645], [7.493, 1.018, 7.795], [0.756, 0.4, 13.812], [3.515, 7.904, 18.304], [1.676, 6.366, 6.299], [3.681, 3.656, 10.202], [10.146, 4.378, 15.136], [9.712, 2.995, 9.379], [4.261, 6.503, 5.901], [3.493, 9.577, 9.879], [9.84, 3.104, 11.862], [0.707, 5.04, 6.648], [9.704, 9.467, 10.978], [0.707, 1.94, 7.676], [2.256, 3.405, 12.468], [5.08, 1.998, 7.745], [9.147, 10.282, 15.872], [9.106, 4.676, 22.057], [5.618, 10.21, 19.975], [6.207, 7.929, 16.677], [3.854, 2.089, 23.162], [7.354, 2.09, 23.164], [5.804, 2.164, 19.345], [5.603, 6.038, 23.537], [0.609, 0.997, 15.815], [2.072, 2.427, 16.028], [6.977, 9.044, 14.322], [8.336, 7.538, 18.329], [9.296, 9.159, 17.884], [0.35, 8.812, 21.781], [9.107, 3.234, 23.586], [3.854, 8.811, 21.778], [2.253, 5.054, 19.812], [9.176, 10.186, 19.727], [3.858, 6.09, 21.578], [7.095, 1.34, 14.096], [0.534, 8.286, 17.652], [7.348, 8.81, 21.779], [9.098, 9.924, 22.064], [7.352, 6.092, 21.578], [9.099, 0.79, 23.536], [4.059, 10.442, 17.96], [2.249, 3.774, 18.322], [5.602, 9.928, 22.067], [7.358, 3.561, 21.77], [2.103, 3.231, 23.58], [0.328, 1.446, 19.572], [5.77, 2.286, 16.244], [7.147, 0.734, 16.072], [3.912, 5.012, 17.726], [0.354, 6.092, 21.577], [5.606, 4.678, 22.055], [5.602, 0.793, 23.543], [0.351, 7.335, 23.167], [8.986, 2.363, 19.747], [3.852, 7.336, 23.167], [2.188, 2.338, 19.77], [9.098, 8.48, 23.591], [5.287, 4.685, 19.874], [5.539, 3.777, 18.124], [5.64, 7.358, 19.613], [7.758, 6.371, 16.837], [0.352, 2.088, 23.161], [2.102, 6.036, 23.533], [3.856, 3.56, 21.768], [2.102, 0.789, 23.534], [0.35, 0.841, 21.577], [7.329, 4.675, 18.03], [7.454, 0.978, 19.447], [7.348, 7.335, 23.168], [3.789, 2.462, 17.895], [3.782, 1.196, 16.197], [2.102, 9.923, 22.062], [5.436, 8.818, 18.432], [3.986, 6.232, 19.468], [2.262, 10.325, 16.095], [7.155, 10.067, 17.859], [4.338, 4.753, 14.215], [2.138, 10.287, 19.851], [3.86, 0.841, 21.579], [2.102, 8.479, 23.589], [3.914, 1.132, 19.563], [0.342, 0.475, 17.804], [7.349, 0.841, 21.58], [0.354, 3.561, 21.766], [5.599, 8.482, 23.596], [2.106, 4.675, 22.055], [9.102, 6.038, 23.535], [5.605, 3.236, 23.582], [3.388, 1.221, 11.398], [8.889, 7.477, 15.658], [7.995, 1.849, 17.478], [6.841, 10.331, 12.689], [9.18, 8.787, 14.369], [5.24, 10.148, 15.682], [0.367, 3.21, 18.226], [4.657, 7.512, 14.745], [8.944, 3.488, 17.901], [9.255, 1.54, 13.478], [5.648, 2.93, 14.143], [9.288, 4.951, 16.393], [3.969, 2.035, 14.358], [1.189, 4.867, 15.17], [6.365, 5.482, 15.535], [2.141, 9.363, 18.005], [1.128, 6.994, 15.952], [2.624, 3.658, 14.328]]}, "structure_after_r2SCAN": {"cell_angstrom": [10.5, 10.5, 29.0], "elements": "O O Si O O O O O O Si Si O Si Si Si O O O Si O O O Si O O O Si Si O O Si O O O Si O Si O O Si O O O O O Si O Si O Si Si O O Si Si Si O O O O O Si O O O O Si Si O O O O Hf O O Hf Hf O O Hf O O O Hf O O O O O O O O O Hf O O O Hf Hf O O Hf O Hf O O Hf O Hf O Hf O O O Hf O Hf Hf O O O O O Hf Hf O Hf Hf Hf Hf O O O O O O Hf O O O O Hf O O O O O Sc Sc O O O Sc Ag Sc O O O O Sc Ag Sc", "tags": "011110111000001011111011111000010110111000100010011000110110111011010101211221211111222112112222112221111222212121111222221121121111112211222222111111111111111111", "positions_angstrom": [[4.499, 5.243, 8.229], [1.572, 2.447, 10.122], [5.459, 6.004, 14.472], [6.215, 6.384, 13.089], [2.968, 9.442, 12.63], [5.368, 9.921, 8.059], [7.654, 4.621, 11.903], [9.787, 0.506, 10.333], [9.794, 5.742, 11.048], [0.792, 3.009, 8.879], [7.914, 2.068, 6.605], [8.447, 5.785, 8.738], [2.76, 0.124, 5.865], [0.438, 2.083, 6.094], [8.863, 6.69, 10.054], [2.792, 8.955, 5.451], [10.221, 2.722, 15.261], [9.502, 8.205, 9.903], [9.286, 4.601, 12.11], [7.492, 7.004, 10.862], [0.767, 9.33, 11.518], [0.823, 3.657, 5.71], [3.813, 10.113, 11.39], [5.83, 1.109, 10.03], [9.614, 4.856, 13.67], [7.844, 1.888, 11.083], [2.832, 2.657, 11.134], [3.788, 9.513, 8.252], [1.086, 4.467, 8.161], [6.609, 2.054, 5.6], [2.963, 7.455, 6.282], [5.277, 5.664, 10.776], [4.731, 3.863, 5.975], [5.666, 2.741, 12.172], [4.905, 4.561, 9.653], [4.02, 1.155, 5.446], [5.89, 8.608, 15.284], [0.739, 8.313, 13.918], [5.324, 9.82, 11.873], [8.201, 5.135, 7.281], [9.337, 1.757, 5.852], [6.716, 5.608, 6.712], [8.751, 9.456, 12.208], [8.079, 3.522, 7.309], [2.84, 0.066, 7.484], [6.01, 0.874, 8.474], [6.268, 3.635, 9.653], [5.057, 2.26, 6.132], [9.622, 5.495, 6.511], [9.374, 2.057, 10.602], [6.354, 2.463, 10.784], [3.342, 8.028, 7.759], [1.396, 0.926, 5.404], [5.08, 5.308, 6.7], [1.405, 9.473, 13.018], [6.62, 5.894, 11.639], [7.493, 1.018, 7.795], [0.916, 0.356, 13.804], [3.738, 7.894, 18.335], [1.676, 6.366, 6.299], [3.735, 3.624, 10.193], [10.309, 4.353, 15.081], [9.713, 2.996, 9.355], [4.261, 6.503, 5.901], [3.528, 9.554, 9.874], [9.881, 3.087, 11.823], [0.707, 5.04, 6.648], [9.791, 9.47, 10.938], [0.707, 1.94, 7.676], [2.337, 3.364, 12.469], [5.08, 1.998, 7.745], [9.34, 10.276, 15.846], [9.359, 4.661, 22.04], [5.86, 10.185, 19.956], [6.435, 7.928, 16.669], [4.107, 2.075, 23.146], [7.607, 2.076, 23.148], [6.045, 2.132, 19.311], [5.856, 6.024, 23.52], [0.81, 0.975, 15.808], [2.272, 2.406, 16.027], [7.134, 8.964, 14.277], [8.562, 7.513, 18.324], [9.507, 9.127, 17.857], [0.603, 8.798, 21.764], [9.36, 3.219, 23.57], [4.107, 8.797, 21.761], [2.492, 5.033, 19.807], [9.412, 10.171, 19.697], [4.111, 6.076, 21.562], [7.252, 1.297, 14.08], [0.749, 8.278, 17.602], [7.601, 8.796, 21.762], [9.352, 9.91, 22.047], [7.605, 6.077, 21.562], [9.352, 0.776, 23.52], [4.278, 10.423, 17.939], [2.48, 3.756, 18.319], [5.855, 9.914, 22.05], [7.612, 3.547, 21.754], [2.356, 3.217, 23.563], [0.575, 1.426, 19.56], [5.982, 2.284, 16.23], [7.367, 0.74, 16.084], [4.152, 5.001, 17.71], [0.607, 6.078, 21.56], [5.86, 4.664, 22.039], [5.856, 0.779, 23.526], [0.604, 7.32, 23.15], [9.231, 2.353, 19.739], [4.106, 7.322, 23.15], [2.427, 2.322, 19.76], [9.351, 8.465, 23.574], [5.527, 4.655, 19.855], [5.767, 3.76, 18.106], [5.892, 7.314, 19.568], [7.96, 6.357, 16.831], [0.605, 2.074, 23.144], [2.355, 6.022, 23.516], [4.109, 3.546, 21.752], [2.355, 0.775, 23.517], [0.603, 0.827, 21.561], [7.548, 4.67, 18.012], [7.696, 0.968, 19.443], [7.602, 7.321, 23.151], [4.016, 2.447, 17.886], [3.984, 1.18, 16.19], [2.355, 9.909, 22.045], [5.657, 8.797, 18.431], [4.226, 6.205, 19.46], [2.468, 10.311, 16.065], [7.372, 10.071, 17.836], [4.499, 4.718, 14.261], [2.371, 10.276, 19.83], [4.113, 0.827, 21.563], [2.355, 8.464, 23.573], [4.151, 1.114, 19.546], [0.576, 0.454, 17.789], [7.603, 0.827, 21.564], [0.607, 3.547, 21.75], [5.852, 8.468, 23.579], [2.359, 4.661, 22.039], [9.356, 6.024, 23.518], [5.858, 3.221, 23.565], [3.418, 1.187, 11.373], [9.096, 7.485, 15.674], [8.235, 1.863, 17.464], [6.943, 10.292, 12.689], [9.32, 8.771, 14.344], [5.446, 10.134, 15.659], [0.608, 3.184, 18.191], [4.809, 7.49, 14.8], [9.178, 3.494, 17.931], [9.424, 1.479, 13.438], [5.828, 2.915, 14.147], [9.478, 4.922, 16.358], [4.155, 2.011, 14.356], [1.345, 4.854, 15.092], [6.562, 5.473, 15.525], [2.364, 9.347, 17.986], [1.269, 6.952, 15.915], [2.787, 3.619, 14.317]]}, "run_times": ["melt and quench of 2 cells with the learned potential PET-MAD, 64 runs (162 atoms): 1,986 to 4,595 s each on 4 vCPUs (AMD EPYC, Intel Xeon).", "r²SCAN relaxation, 125 runs (162 atoms): 136 to 668 s each on 16 vCPUs (AMD EPYC, Intel Xeon).", "HSE06 single point, 4 runs (162 atoms): 524 to 683 s each on 16 vCPUs (AMD EPYC)."]}